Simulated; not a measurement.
{"formula": "BaCdSbF", "space_group": "P4/nmm", "property": "orbital make-up of the electronic states", "method": {"name": "r²SCAN+rVV10, with Löwdin's projections of the states", "program": "our DFT code", "known_error": "In our tests on 61 crystals, our DFT code and VASP agreed within 0.05 eV on a centre and 1 point on a share nine times in ten, but another choice of orbitals often changes a share by 10 to 60% of itself, and typically moves a centre by 0.1 eV, or by 0.3 for an early metal's d and 0.7 for a metal's p."}, "notes": ["Our DFT code projects the states on free atoms' orbitals, made orthogonal by Löwdin's method, and our own script averages over energy, so counts and shares are approximate.", "A shell's centre is the mean energy of the middle 80% of its filled states, over all its element's atoms, and its marks are the means around their 10% and 90% points. Its count includes its share of the bonds, so a formally empty shell has one too.", "What a shell has below the lowest energy that is counted, as in the 2s bands of N, O and F, is left out, so its count can be short.", "In our tests against measurement (in arXiv:1505.05245 and arXiv:2007.11150), r²SCAN put the d states of Zn and Cd 1.6 to 3.2 eV too high.", "Energies are from the valence-band top, and states are counted down to −12 eV, or −17 for Ba 5p, Cd 4d and Sb 5s. A shell may have gaps between its marks, so its centre is a mean and needn't be a level. Weight in a distant band can pull a mark far out, and the centre too.", "The shares of the highest filled and the lowest empty state are means over any states that are degenerate with them. Those within 0.3 eV can differ, since a flatter band nearby can outweigh that state.", "The empty d shell of Ba is projected on for the shares, and not for the counts.", "The d shell of Ba is wide enough to take in part of the neighbours' states, so its weight in the filled states can be too high.", "These states are calculated without spin–orbit coupling, which would split Ba 5p and Sb 5p.", "The remaining notes are on the crystal's structure and ground state.", "Without spin–orbit coupling, a narrow gap in r²SCAN+rVV10 of a compound of Sb, Te, Hg or Tl can be too wide as well as too narrow.", "With spin–orbit coupling a gap in r²SCAN+rVV10 is usually too narrow, so it needn't be nearer the real one than the gap without."], "caution": "Some of these results are doubtful; see the notes after them.", "structure": {"origin_choice": 2, "cell": {"a": 4.595, "c": 9.659}, "sites": [["Ba", "2c", 0.25, 0.25, 0.3601], ["Cd", "2a", 0.75, 0.25, 0], ["Sb", "2c", 0.25, 0.25, 0.8126], ["F", "2b", 0.75, 0.25, 0.5]], "relaxed_in": "r²SCAN+rVV10", "starting_structure": "a measured one from the Crystallography Open Database"}, "values": {"filled_shells": {"Ba 5p": {"electrons_per_atom": 6.0, "centre_eV": -13.49, "lower_mark_eV": -13.7, "upper_mark_eV": -12.8}, "Cd 4d": {"electrons_per_atom": 10.0, "centre_eV": -9.09, "lower_mark_eV": -9.7, "upper_mark_eV": -8.6}, "Sb 5s": {"electrons_per_atom": 1.8, "centre_eV": -9.04, "lower_mark_eV": -10.2, "upper_mark_eV": -5.6}, "Sb 5p": {"electrons_per_atom": 4.6, "centre_eV": -2.05, "lower_mark_eV": -4.5, "upper_mark_eV": -0.7}, "F 2p": {"electrons_per_atom": 5.7, "centre_eV": -5.87, "lower_mark_eV": -6.1, "upper_mark_eV": -5.6}}, "shares_within_0.3_eV_of_the_valence_band_top_percent": {"Sb 5p": 84, "Ba 5d": 9, "Cd 4d": 3, "F 2p": 1, "the rest": 3}, "shares_within_0.3_eV_of_the_conduction_band_bottom_percent": {"Ba 5d": 14, "Sb 5p": 4, "Cd 4d": 1, "F 2p": 1, "the rest": 80}, "shares_of_the_highest_filled_state_percent": {"Sb 5p": 86, "Ba 5d": 8, "Cd 4d": 3, "F 2p": 1, "the rest": 2}, "shares_of_the_lowest_empty_state_percent": {"Ba 5d": 17, "Cd 4d": 1, "the rest": 82}}, "ground_state": {"method": "r²SCAN+rVV10", "program": "our DFT code", "energy_above_hull_meV_per_atom": 0, "magnetic_order": "none"}, "notes_on_the_results": {"notes": ["The highest energy at which Ba 5p holds most of the states is −13.29 eV, and the next band begins 2.95 eV above that.", "The rest of the states lies in shells that aren't named, such as most elements' outer s, or in no orbital, as between the atoms. At the conduction-band bottom it is so large that the named shells are a poor description. Most metals' empty p shells aren't projected on, so their neighbours' counts and shares take in part of that weight."]}, "run_times": {"this_property": ["Our DFT code, r²SCAN+rVV10 single point with density of states, 2 runs (8 atoms, 147 k-points, 864-point k-mesh for the density of states): 12 s each on 16 vCPUs (AMD EPYC).", "Of these, the runs added for the analysis of the shells (methods run: r²SCAN+rVV10) used 3.2 vCPU-minutes.", "Of these, the runs added for the analysis of the band edges (methods run: r²SCAN+rVV10) used 3.2 vCPU-minutes.", "A calculation may also rest on runs that weren't added for it."]}}